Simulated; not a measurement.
{"property": "capture of carriers at a defect's level", "host": "silicon", "formula": "Si", "space_group": "Fd-3m", "defect": "Pt on a site of Si next to an interstitial H", "symbol": "Pt_Si–H_i", "level": "(+1/0)", "series": ["Capture at the levels of Pt_Si–H_i in silicon", "Capture at the (+1/0) level of Pt_Si in silicon, alone and with a neighbouring defect", "Capture at the (+1/0) level of H_i in silicon, alone and with a neighbouring defect"], "method": "Every value is calculated by DFT, and not measured, in our plane-wave PAW DFT code. Each is under its method's name: the screened hybrid HSE06; DD-r²SCAN, which is r²SCAN with a share of 1/ε∞ = 0.089 of unscreened exact exchange; the middle-range hybrid HISS; or plain r²SCAN, whose gap is too narrow. The cell has 216 sites, on r²SCAN's lattice, with a shifted 2×2×2 k-mesh and smooth cutoffs centred on 480 eV (HSE06 and HISS) and 570 eV (DD-r²SCAN and r²SCAN). Each charge's start came from a search of many sites, shapes and spins in r²SCAN and HSE06, on an earlier build. HSE06 relaxed those starts. To find two states that a downhill path joins, one charge's structure is then given the other charge and relaxed. Each method relaxed both states at those spins, and followed each along the line through the minima, with closed shells kept unpolarised. Lower electronic states were searched for at both minima's structures, and not at the other points. The points take a looser SCF tolerance than the default, which moved a test's energy by under 0.2 meV. Where the carrier leaves its orbital on the defect, the difference of the two curves is extended as a straight line. Levels have Kumagai and Oba's correction (Phys. Rev. B 89, 195205), and count from that method's own band edges. Cross-sections follow Alkauskas, Yan and Van de Walle (Phys. Rev. B 90, 075202), on each method's anharmonic curves. All take HSE06's electron–phonon coupling with the bands within 26 meV of the edge, uncorrected for the cell's charge, and a point charge's Sommerfeld factor at HSE06's harmonic mean mass. That analysis is by our own code. There is no spin–orbit coupling, dispersion term, vibrational entropy or narrowing of the gap by vibrations.", "lab_check": {"result": "This kind missed most of the marks that were set before it was compared with measurements. Only its levels passed. The figures are HSE06's, mostly for Si, Ge and GaN, and no gate oxide or silicon nitride was checked.", "levels": "Passed in HSE06 and DD-r²SCAN, and missed in the other two. 55 of 57 were found, and missed by 0.13 eV on average (10% of the gap), and by up to 0.67. DD-r²SCAN's missed by 0.13, HISS's by 0.18 and r²SCAN's by 0.28. Differences within a host missed by 0.14 eV, which is 90% of their mean size, though those over 0.2 eV had the right sign in 93% of pairs. The only three in oxides (Ga₂O₃ and ZnO) were all about 0.4 eV too shallow (34 to 71% of their depth). HSE06's gaps of GaN and AlN are 8% too narrow, and the other hybrids' 5 to 16% too wide. Oxides' gaps may be further off.", "relaxation_energies": "Missed. 20 were too large by 0.17 eV on average (53% of the measured mean), as an offset and not a factor, and the other hybrids' were larger still. In GaN about 0.07 eV of that comes from how the measured ones are defined. Changes within a host were good to 28%, and those over 0.1 eV had the right sign in 96% of pairs. Ten phonon energies were 37% too low, largely as they leave out the ions beyond the cell.", "light": "Missed. All 16 energies were too low, by 0.45 eV on average (17%; DD-r²SCAN's missed by 12% and HISS's by 11%) and by up to 1.3 in ZnO, though changes over 0.2 eV within a host all had the right sign. Ten widths in GaN were within 11% on average, but their order was unreliable.", "cross_sections": "Missed badly. 30 of 44 got a value. The 16 that release under three times their relaxation energy were off by a median factor of 10, and by up to 10⁵. The other 14 were off by a median factor of about 6,000, and by up to 10¹⁰ or more, nearly all too low, as were all 7 at attractive centres.", "barriers": "Missed. The cross-sections' own had a value for only 11, which missed by 0.02 eV on average, or as much as their size. Of the 16 classical barriers on the curves, 8 were under 0.1 eV, and the rest were 0.12 to 2.3 eV. So a high barrier or a small cross-section here doesn't show that the real capture is slow."}, "known_error": "A random sample, of 69 levels of 25 defects, was repeated in HSE06 in a cell about twice as large, at one k-point. In gaps over 2 eV the levels moved by 0.3% of the gap on average, the relaxation energies by 1.5% of their mean and the barriers by 5% of theirs. In narrower gaps those were 1.3%, 7% and 27%, the last mostly in a few cases. Cross-sections typically moved under twofold, but at worst by over 10⁵ (in Ge). By the later, fuller set of those repeats, about one in nine distances between the minima, and one in seven Huang–Rhys factors, moved by 10% or more. Searching 26 crossings in all coordinates changed their barriers by about 20% of their mean, and lowered 5 by over 0.1 eV. In a small cell, VASP's HSE06 repeated 172 sums of the two relaxation energies to 0.3% of their mean in the wider gaps, and to 0.5% in the narrower. In one more it ended in another electronic state, and was 55% higher. A barrier that rests on an extended curve is rough. Searching 61 defects again, with three times the random moves, found a lower state at 7 of their 183 stable charges (4%).", "definitions": "Q is the mass-weighted distance along the straight line from the higher charge's minimum (x = 0) to the lower's (x = 1). A charge's relaxation energy is its energy at the other's structure above its own minimum. Its phonon energy is from the cell's curvature along Q about that minimum, and its Huang–Rhys factor counts the phonons in its relaxation. A barrier on the curves is the least classical energy at which the two states meet, with the carrier at its band's edge. Tunnelling or a crossing off the line can make a real activation energy far lower, and a repulsive centre's field adds to it. Marcus's is (released − λ)²/4λ, for the mean relaxation energy λ, where the two are within twofold. A capture is inverted if it releases more than the final charge's relaxation energy. Light's energies are vertical ones, between the level and that band's edge. They're given where they lie in the gap and both charges keep the carrier on the defect, and don't show that it glows. A width is at half height, for a Gaussian. It takes one vibration along the line for all those in the cell, and so is narrower than they would give wherever soft and stiff ones both take part. A cross-section is for direct capture by many phonons alone, into one final structure, and is the coefficient over √(3kT/m), with the density-of-states mass. It leaves out capture through excited or hydrogen-like states, other vibrations, Auger capture and light, so a real one can be far larger. The carrier is taken to be in its band, though many oxides trap holes by themselves. A host's atom between the sites, with an empty site beside it, has sometimes just swung aside by about 1 Å, with its bonds whole. A small v is a vacancy.", "notes_with_values_in_HSE06_unless_they_name_another_method": ["Some of these results are doubtful; see the notes after them."], "band_gap_eV": {"HSE06": 1.14, "DD-r²SCAN": 1.15, "HISS": 1.42, "r²SCAN": 0.77}, "level_above_valence_band_eV": {"HSE06": 0.33, "DD-r²SCAN": 0.3, "HISS": 0.44, "r²SCAN": 0.16}, "distance_between_the_minima_u½Å": {"HSE06": 3.55, "DD-r²SCAN": 3.27, "HISS": 3.7, "r²SCAN": 2.94}, "longest_move_of_an_atom_Å": {"HSE06": 0.56, "DD-r²SCAN": 0.54, "HISS": 0.6, "r²SCAN": 0.49}, "states": [{"charge": 1, "net_spin_μB": 0, "structure_in_HSE06": "One Pt lies on a 4-fold site of Si, with 1 H at 1.66 Å and 4 Si at 2.35 to 2.41 Å. One H lies between the sites, with 1 Pt at 1.66 Å and 1 Si at 1.80 Å. Those two atoms are 1.66 Å apart.", "relaxation_energy_eV": {"HSE06": 0.14, "DD-r²SCAN": 0.12, "HISS": 0.19, "r²SCAN": 0.08}, "phonon_energy_meV": {"HSE06": 15, "DD-r²SCAN": 15, "HISS": 18, "r²SCAN": 13}, "Huang_Rhys_factor": {"HSE06": 9.1, "DD-r²SCAN": 7.9, "HISS": 10.0, "r²SCAN": 6.5}}, {"charge": 0, "net_spin_μB": 1, "structure_in_HSE06": "One Pt lies on a 4-fold site of Si, with 1 H at 1.62 Å and 4 Si at 2.37 to 2.38 Å. One H lies between the sites, with 1 Pt at 1.62 Å and 5 Si at 2.32 to 2.62 Å. Those two atoms are 1.61 Å apart.", "relaxation_energy_eV": {"HSE06": 0.18, "DD-r²SCAN": 0.17, "HISS": 0.22, "r²SCAN": 0.12}, "phonon_energy_meV": {"HSE06": 12, "DD-r²SCAN": 13, "HISS": 13, "r²SCAN": 13}, "Huang_Rhys_factor": {"HSE06": 15.0, "DD-r²SCAN": 13.0, "HISS": 17.0, "r²SCAN": 9.2}}], "electron_capture": {"reaction": "Pt_Si–H_i(+1) + e⁻ → Pt_Si–H_i(0)", "centre": "attractive", "energy_released_eV": {"HSE06": 0.82, "DD-r²SCAN": 0.85, "HISS": 0.99, "r²SCAN": 0.61}, "barrier_on_the_curves_eV": {"HSE06": "not found, as too few points count", "DD-r²SCAN": "not found, as too few points count", "HISS": "not found, as too few points count", "r²SCAN": "not found, as too few points count"}, "Marcus's_barrier_eV": {"HSE06": 0.65, "DD-r²SCAN": 0.85, "HISS": 0.76, "r²SCAN": 0.62}, "emitted_light_eV": {"HSE06": 0.63, "DD-r²SCAN": 0.68, "HISS": 0.77, "r²SCAN": 0.49}, "its_width_at_0_K_eV": {"HSE06": 0.08, "DD-r²SCAN": 0.08, "HISS": 0.1, "r²SCAN": 0.06}, "absorbed_light_that_frees_the_carrier_eV": {"HSE06": 0.96, "DD-r²SCAN": 0.97, "HISS": 1.17, "r²SCAN": 0.69}, "no_cross_section": "The curves give none."}, "hole_capture": {"reaction": "Pt_Si–H_i(0) + h⁺ → Pt_Si–H_i(+1)", "centre": "neutral", "energy_released_eV": {"HSE06": 0.33, "DD-r²SCAN": 0.3, "HISS": 0.44, "r²SCAN": 0.16}, "barrier_on_the_curves_eV": {"HSE06": "not found, as the level stops moving", "DD-r²SCAN": "not found, as the level stops moving", "HISS": "not found, as the level stops moving", "r²SCAN": "not found, as the level stops moving"}, "Marcus's_barrier_eV": {"HSE06": 0.04, "DD-r²SCAN": 0.04, "HISS": 0.07, "r²SCAN": 0.01}, "emitted_light_eV": {"HSE06": 0.19, "DD-r²SCAN": 0.18, "HISS": 0.25, "r²SCAN": 0.08}, "its_width_at_0_K_eV": {"HSE06": 0.05, "DD-r²SCAN": 0.05, "HISS": 0.06, "r²SCAN": 0.05}, "absorbed_light_that_frees_the_carrier_eV": {"HSE06": 0.51, "DD-r²SCAN": 0.47, "HISS": 0.65, "r²SCAN": 0.29}, "no_cross_section": "The curves give none."}, "agreement_between_methods": {"the_level_lies": {"in the gap's lower half": "HSE06, DD-r²SCAN, HISS and r²SCAN"}, "the_electron's_capture_is": {"inverted": "HSE06, DD-r²SCAN, HISS and r²SCAN"}, "the_hole's_capture_is": {"inverted": "HSE06, DD-r²SCAN, HISS and r²SCAN"}, "range_of_λ_among_the_hybrids_as_percent_of_its_mean": 33}, "atoms_in_HSE06": {"orbital_that_takes_the_carrier": "By Löwdin's projections at x = 0.4 and one k-point, which can make like atoms differ, it has 21% on Si3 (mostly p), 17% on Si1 (mostly p) and 13% on Pt1 (mostly d), and 11% on the half of the atoms that is furthest from the defect.", "bonds_and_near_distances_that_change_most_Å_from_+1_to_0": ["Pt1–H1 1.664 → 1.615", "Si8–Si1 2.379 → 2.335", "Si10–Si6 2.379 → 2.341", "Si1–Pt1 2.413 → 2.375", "Si9–Si2 2.386 → 2.350", "Si4–Pt1 2.407 → 2.372"], "columns": "atom | place at x = 0, in Å from the defect's middle | move to x = 1, in Å | moments at x = 0 and 1, in μB", "nearest_atoms": ["H1 | -0.27 0.56 -0.56 | -0.46 -0.32 -0.06 | 0.00 0.00", "Pt1 | 0.27 -0.56 0.56 | -0.15 -0.05 -0.08 | 0.00 0.21", "Si1 | 1.45 0.93 -0.93 | 0.04 -0.05 0.17 | 0.00 0.13", "Si2 | 1.37 -2.03 2.03 | 0.05 0.12 -0.05 | 0.00 0.02", "Si3 | -1.23 -1.95 -0.71 | -0.14 -0.04 -0.06 | 0.00 0.13", "Si4 | -1.23 0.71 1.95 | 0.01 0.01 -0.03 | 0.00 0.03", "Si5 | 0.12 2.27 -2.27 | 0.02 -0.10 0.11 | 0.00 0.01", "Si6 | -2.58 -0.58 -2.10 | -0.09 -0.04 -0.06 | 0.00 0.01", "Si7 | -2.58 2.10 0.58 | -0.01 0.00 0.00 | 0.00 0.00", "Si8 | 2.80 2.13 0.62 | 0.07 0.03 0.00 | 0.00 0.04", "Si9 | 2.80 -0.63 3.33 | 0.04 0.00 0.01 | 0.00 0.02", "Si10 | -3.96 -1.96 -3.47 | -0.06 -0.01 -0.05 | 0.00 0.01"]}, "curves_in_HSE06": {"columns": "x | Q in u½Å | the cell's energy in eV above its own minimum, of Pt_Si–H_i(+1) | of Pt_Si–H_i(0). Brackets mark a point that the curve leaves out, as one charge's electrons are changing their state there or before it, and a dash one that wasn't obtained.", "points": ["-1.52 | -5.40 | 2.584 | –", "-1.21 | -4.28 | 1.429 | –", "-0.93 | -3.29 | 0.708 | –", "-0.54 | -1.90 | 0.173 | (0.405)", "0.00 | 0.00 | 0.000 | 0.185", "0.20 | 0.71 | 0.011 | 0.121", "0.40 | 1.42 | 0.037 | 0.070", "0.60 | 2.13 | 0.069 | 0.033", "0.80 | 2.84 | 0.104 | 0.009", "1.00 | 3.55 | 0.140 | 0.000", "1.54 | 5.45 | 0.273 | 0.078", "2.07 | 7.35 | 0.513 | 0.353", "2.61 | 9.26 | (0.949) | 0.887", "3.14 | 11.16 | – | 1.737"]}, "host_crystal": {"primitive_cell_Å": ["0.0000 2.7221 -2.7221", "-2.7221 -2.7221 0.0000", "0.0000 2.7221 2.7221"], "supercell_matrix": [[-3, -6, -3], [-3, 0, 3], [-3, 0, -3]], "nearest_image_Å": 16.3, "means_over_directions_in_HSE06": {"optical_permittivity": 11.22, "static_permittivity": 11.2}, "masses_of_one_band_and_valley_in_HSE06": {"electron": {"density_of_states": 0.32, "harmonic_mean": 0.26}, "hole": {"density_of_states": 0.57, "harmonic_mean": 0.22}}}, "notes_on_the_results": {"notes_with_values_in_HSE06_unless_they_name_another_method": ["In HSE06, DD-r²SCAN, HISS and r²SCAN the level stops moving along the line before it reaches the valence band. An excited state, which an extended curve may follow, or other motions could still take it there, so this doesn't show that holes are captured slowly.", "In HISS an atom moves by over 0.6 Å, so one straight vibration describes the change only roughly."]}, "run_times": ["HSE06 relaxation and search for lower electronic states in our DFT code, 3 runs (217 atoms): 52 to 83 s each on one H200.", "HSE06 in our DFT code: both charges' relaxations, the points of both curves, and the searches for lower electronic states (217 atoms): 588 s on one H200.", "HSE06 relaxation of the perfect supercell, and band edges in the primitive cell, in our DFT code (216 atoms): 28 s on one H200.", "HSE06 electron–phonon couplings with the band edges in our DFT code (217 atoms): 596 s on one H200.", "DD-r²SCAN in our DFT code: both charges' relaxations, the points of both curves, and the searches for lower electronic states (217 atoms): 1,023 s on one H200.", "DD-r²SCAN relaxation of the perfect supercell, and band edges in the primitive cell, in our DFT code (216 atoms): 26 s on one H200.", "HISS in our DFT code: both charges' relaxations, the points of both curves, and the searches for lower electronic states (217 atoms): 699 s on one H200.", "HISS relaxation of the perfect supercell, and band edges in the primitive cell, in our DFT code (216 atoms): 29 s on one H200.", "r²SCAN in our DFT code: both charges' relaxations, the points of both curves, and the searches for lower electronic states (217 atoms): 2,593 s on 32 vCPUs (AMD EPYC).", "r²SCAN relaxation of the perfect supercell, and band edges in the primitive cell, in our DFT code (216 atoms): 57 s on 32 vCPUs (AMD EPYC)."]}